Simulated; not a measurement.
{"formula": "Sr2MgPt3Sb4", "space_group": "P-4m2", "property": "Mössbauer parameters", "of": {"nucleus": "121Sb"}, "method": {"name": "r²SCAN", "program": "dft", "known_error": "In our tests its isomer shifts missed 16 measured ones by 0.5 mm/s on average, and its quadrupole couplings missed 83 measured ones of various elements, three of them Sb's, by 10% in the median."}, "notes": ["The parameters are for atoms at rest. Velocities are for the γ ray of 37.13 keV. The coupling is eQVzz, for the ground level's tabulated quadrupole moment Q of −543 mb (Stone, IAEA, INDC(NDS)-0833, 2021). A site's number counts its element's sites in the structure's order.", "The isomer shift is against InSb, from the density at the nucleus by a straight line that is fitted to the measured shifts of 16 sites. In our tests that line put InSb itself at +0.47 mm/s, and not at zero. How well it ranks similar crystals hasn't been tested.", "Spin–orbit coupling is left out, which can move the gradients at and beside Pt and Sb. In our tests it moved some heavy elements' by next to nothing, and Bi's in Bi₂Se₃ by over half."], "structure": {"cell": {"a": 4.637, "c": 11.201}, "sites": [["Sr", "2g", 0, 0.5, 0.2544], ["Mg", "1a", 0, 0, 0], ["Pt", "1b", 0.5, 0.5, 0], ["Pt", "2g", 0, 0.5, 0.6215], ["Sb", "1c", 0.5, 0.5, 0.5], ["Sb", "1d", 0, 0, 0.5], ["Sb", "2g", 0, 0.5, 0.8588]], "relaxed_in": "r²SCAN", "starting_structure": "a calculated one from the Alexandria database"}, "values": {"sites": {"Sb1": {"isomer_shift_mm_per_s": -0.34, "quadrupole_coupling_mm_per_s": 7.44, "Vzz_1e21_V_per_m2": -17.0, "asymmetry": 0, "Vzz_axis": "along c"}, "Sb2": {"isomer_shift_mm_per_s": -0.42, "quadrupole_coupling_mm_per_s": 7.73, "Vzz_1e21_V_per_m2": -17.6, "asymmetry": 0, "Vzz_axis": "along c"}, "Sb3": {"isomer_shift_mm_per_s": 1.49, "quadrupole_coupling_mm_per_s": 5.54, "Vzz_1e21_V_per_m2": -12.6, "asymmetry": 0.66, "Vzz_axis": "at right angles to c"}}, "mean_isomer_shift_mm_per_s": 0.55}, "ground_state": {"method": "r²SCAN", "program": "dft", "energy_above_hull_meV_per_atom": 73, "magnetic_order": "none"}, "notes_on_the_results": {"notes": ["By Löwdin's projections, Sb1's valence shell holds 1.63 s and 3.33 p electrons, of which the p orbital along the axis of Vzz holds 1.26 electrons, and the two across it 1.04 each on average; Sb2's valence shell holds 1.63 s and 3.32 p electrons, of which the p orbital along the axis of Vzz holds 1.25 electrons, and the two across it 1.04 each on average; Sb3's valence shell holds 1.59 s and 3.96 p electrons, of which the p orbital along the axis of Vzz holds 1.43 electrons, and the two across it 1.27 each on average. These counts move charge from anions to cations, so they compare only between sites with like neighbours, and to about 0.03 electron. In our tests such counts followed large changes of a gradient, but not always those of about 10%. In a few test crystals an s electron was worth about −19 mm/s of shift, and a p electron +1."]}, "run_times": {"this_property": ["r²SCAN single point with electric field gradients (10 atoms, 1,620 k-points): 28 s on 16 vCPUs (AMD EPYC).", "r²SCAN single point with electric field gradients (10 atoms, 768 k-points): 51 s on 4 vCPUs (AMD EPYC).", "r²SCAN single point (10 atoms, 384 k-points): 44 s on 4 vCPUs (AMD EPYC).", "Together these used 14 vCPU-minutes."]}}